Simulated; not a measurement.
{"formula": "La3Pd20Ge6", "space_group": "Fm-3m", "property": "relaxed structure and formation energy", "method": {"name": "r²SCAN", "program": "dft", "known_error": "On alloys and other crystals with few anions or none in our tests, it missed measured formation enthalpies by 0.05 eV per atom and volumes by 1.5% on average. Its competing phases and elements may have used any of our builds. Put on one zero, their energies agreed within 0.13 meV per atom in nine of ten, but about one magnetic run in fifty ended in another state."}, "notes": ["A learned potential took the relaxation's first steps, and DFT finished it. No distortion of lower symmetry was looked for, except any that an order of spins or orbitals brings, so the crystal may be unstable against one.", "The hull is built from a list of measured and predicted phases of these elements, in the same method. Most of those were relaxed by a learned potential and then loosely by DFT, which in a few left the potential's cell as it was.", "In our tests the cohesive energies of 22 transition metals missed by 0.4 eV per atom on average, and a compound carries its elements' errors in proportion.", "The states at the Fermi level are averaged over about 0.1 eV.", "A label such as La1 counts that element's sites, in the structure's order.", "The formation energy is relative to double hcp La, fcc Pd (ferromagnetic in r²SCAN, unlike the real metal; the moments lower that metal by about 10 meV per Pd atom) and diamond Ge.", "Our list of phases has no other structure of this formula, so none was compared."], "structure": {"cell": {"a": 12.541}, "sites": [["La", "4a", 0, 0, 0], ["La", "8c", 0.25, 0.25, 0.25], ["Pd", "32f", 0.3841, 0.3841, 0.3841], ["Pd", "48h", 0, 0.1747, 0.1747], ["Ge", "24e", 0.2675, 0, 0]], "relaxed_in": "r²SCAN", "before_relaxation": {"source": "a calculated one from the Alexandria database", "space_group": "Fm-3m", "cell": {"a": 12.633}, "sites": [["La", "4a", 0, 0, 0], ["La", "8c", 0.25, 0.25, 0.25], ["Pd", "32f", 0.3834, 0.3834, 0.3834], ["Pd", "48h", 0, 0.1743, 0.1743], ["Ge", "24e", 0.2683, 0, 0]]}}, "values": {"formation_energy_eV_per_atom": -0.677, "energy_above_hull_meV_per_atom": 0, "cohesive_energy_eV_per_atom": 4.71, "band_gap_eV": 0.0, "states_at_fermi_level_per_eV_per_atom": 0.38, "unenhanced_sommerfeld_coefficient_mJ_per_K2_per_mol_of_atoms": 0.89, "density_g_per_cm3": 10.04, "volume_Å3_per_atom": 17.0, "magnetic_order": "none", "dimensions_of_bonding": 3, "is_polar": false, "nearest_neighbours_Å": {"Pd–Ge": 2.48, "La–Pd": 2.91}, "neighbours": {"La1": "12 Pd at 3.10 Å and 6 Ge at 3.35 Å", "La2": "16 Pd (4 at 2.91 and 12 at 3.41 Å)", "Pd1": "3 Ge at 2.52 Å, 9 Pd (3 at 2.91 and 6 at 3.09 Å) and 1 La at 2.91 Å", "Pd2": "2 Ge at 2.48 Å, 9 Pd (1 at 2.67, 4 at 3.09 and 4 at 3.10 Å) and 3 La (1 at 3.10 and 2 at 3.41 Å)", "Ge": "8 Pd (4 at 2.48 and 4 at 2.52 Å) and 1 La at 3.35 Å"}, "lowest_mixture_of_other_formulas": [{"formula": "LaPd4Ge", "space_group": "Cmmm", "share_of_atoms": 0.455, "formation_energy_eV_per_atom": -0.785, "structure_is_by_analogy": true}, {"formula": "La2Pd21Ge6", "space_group": "Fm-3m", "share_of_atoms": 0.4, "formation_energy_eV_per_atom": -0.584, "structure_is_from": "Alexandria"}, {"formula": "Pd2Ge", "space_group": "P-62m", "share_of_atoms": 0.145, "formation_energy_eV_per_atom": -0.522, "structure_is_from": "the Materials Project"}], "energy_above_that_mixture_meV_per_atom": -10}, "notes_on_the_results": {"notes": ["The relaxed crystal is itself among the listed phases, one built by analogy with a form of Sm₃Pd₂₀Ge₆.", "No lower state came from starting with parallel spins."]}, "run_times": {"relaxation_and_ground_state": ["The learned potential PET-MAD, first guess at the structure, which DFT may not use (29 atoms): 11 s on 4 vCPUs (AMD EPYC).", "r²SCAN single point, 4 runs (29 atoms): from 22 s (4×4×4 k-mesh, light settings) to 57 s (4×4×4 k-mesh, spin-polarised, light settings) on 4 vCPUs (Intel Xeon), summing to 2.5 min.", "r²SCAN single point (29 atoms, 6×6×6 k-mesh): 16 s on 16 vCPUs (Intel Xeon).", "r²SCAN relaxation (29 atoms, 5×5×5 k-mesh, 4 steps): 17 s on 16 vCPUs (Intel Xeon).", "r²SCAN single point with band energies (29 atoms, 5×5×5 k-mesh, bands at 32 k-points): 27 s on 16 vCPUs (Intel Xeon).", "Together these used 27 vCPU-minutes."]}}